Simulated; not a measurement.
{"formula": "Rb2ZnSn", "space_group": "Cmcm", "property": "electric field gradients and quadrupole couplings", "method": {"name": "r²SCAN", "program": "dft", "known_error": "In our tests on 74 crystals, 83 quadrupole couplings of various elements lay typically 10% from the measured ones, and within 25% four times in five, though small ones can be far off."}, "notes": ["The gradients are for atoms at rest. Vzz is the tensor's principal value of largest size. A coupling is the size of eQVzz/h, for the isotope's tabulated quadrupole moment Q (Stone, IAEA, INDC(NDS)-0833, 2021).", "Spin–orbit coupling is left out, which can move the gradients at and beside Sn. In our tests it moved some heavy elements' by next to nothing, and Bi's in Bi₂Se₃ by over half."], "structure": {"cell": {"a": 11.403, "b": 8.259, "c": 6.721}, "sites": [["Rb", "8g", 0.1665, 0.3455, 0.25], ["Zn", "4a", 0, 0, 0], ["Sn", "4c", 0, 0.7623, 0.25]], "relaxed_in": "r²SCAN", "starting_structure": "a calculated one, made by putting other elements into a structure from the Materials Project or the Crystallography Open Database and relaxing it with the learned potential PET-OMat"}, "values": {"sites": {"Rb": {"Vzz_1e21_V_per_m2": -1.85, "asymmetry": 0.35, "isotope": "87Rb", "quadrupole_coupling_size_MHz": 5.97, "highest_NQR_line_MHz": 3.04}, "Zn": {"Vzz_1e21_V_per_m2": -13.0, "asymmetry": 0.31, "Vzz_axis": "towards a neighbouring Sn", "isotope": "67Zn", "quadrupole_coupling_size_MHz": 38.2, "highest_NQR_line_MHz": 11.3}, "Sn": {"Vzz_1e21_V_per_m2": 1.51, "asymmetry": 0.47}}}, "ground_state": {"method": "r²SCAN", "program": "dft", "energy_above_hull_meV_per_atom": 0, "magnetic_order": "none"}, "notes_on_the_results": {"notes": ["The remaining notes are on the crystal's structure and ground state.", "At its size, the gap in r²SCAN is typically 20 to 40% too narrow, by our tests, and can be under half the real one."]}, "run_times": {"this_property": ["r²SCAN single point with electric field gradients (8 atoms, 144 k-points): 20 s on 4 vCPUs (Intel Xeon)."]}}